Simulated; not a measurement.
{"material": "amorphous SiO₂/largely crystalline HfO₂ with an oxide layer of 50% Ga and 50% Sr", "family": "dipole layers between amorphous silica and largely crystalline hafnia", "design": {"dopant": "Sr", "codopant": "Ga", "share": 50}, "added_cations_1e14_per_cm2": {"Ga": 3.63, "Sr": 3.63}, "method": "Learned potentials made this structure. NEP89 quenched the two films, and PET-MAD relaxed them, and then, with every mass set to 25 u, melted the middle of the stack at 5000 K, held it at 3200 K for 4.5 ps, cooled it to 1400 K in 9 ps and then to 100 K, and relaxed it. r²SCAN at 500 eV (PAW, Γ point, dipole correction) then relaxed it for up to 12 steps, towards 0.12 eV/Å. Atoms tagged 0 stayed where the potentials put them, and those tagged 2 moved as one body. The undoped stacks' and crystalline oxides' values were calculated beforehand in the DFT code, with the same PAW files. A threshold shift is the vacuum step of a blank, which is the same stack with a layer of HfO₂, less this stack's.", "check_against_measurements": "This method missed its check: for six elements, differences between mean shifts were 0.32 V off, where 0.25 was allowed and predicting no change gives 0.44. That supports a large change's direction, and not its size. The other quantities are unchecked. No measured shift was compared for Ga. Measured with Sr alone, in other stacks: the most negative of five caps of unknown dose (Kirsch et al., Applied Physics Letters, 2008), whose shifts were 0.25 to 0.6 V in size (Sivasubramani et al., VLSI Symposium 2007).", "limits": "There is no silicon channel, gate metal or fixed charge, and the layer was put at the interface by hand. The potentials have no explicit long-range electrostatics. PET-MAD's energies favour large dipoles more than r²SCAN's do, so it probably exaggerates differences between layers. The slab's free faces can set its gap. The melt's height is fixed by an assumed volume for each oxide, which the added thickness mostly repeats.", "note": "This is one small glass. Its step scatters from glass to glass by 0.6 to 1.2 V, depending on the layer, so only the mean of many is a prediction. A state's shares are as the DFT code divides it among the atoms, and another division would give other shares.", "zero_of_the_shifts": "The blank only adds HfO₂ to HfO₂, which should shift nothing, yet its vacuum step lies 0.26 ± 0.05 V from that of the stack with no layer, for an unknown cause. So the zero of these shifts is unsure by about that much, and those from the blank were mostly more negative than the measured ones.", "threshold_shift_of_all_cells_V": {"mean": -0.615, "standard_error": 0.08, "cells": 128, "mean_from_the_stack_with_no_layer": -0.35}, "r2SCAN": {"vacuum_step_hafnia_less_silica_eV": -0.724, "slab_gap_eV": 4.302, "highest_filled_state_shares": {"Si": 0.0, "O": 0.95, "Hf": 0.05, "Sr": 0.0, "Ga": 0.0}, "lowest_empty_state_shares": {"Si": 0.11, "O": 0.62, "Hf": 0.1, "Sr": 0.11, "Ga": 0.07}, "threshold_shift_V": -1.297, "largest_force_left_eV_per_angstrom": 0.119, "dopants": {"Ga": {"effective_coordination_number": 4.03, "oxygen_bond_angstrom": 1.84, "share_of_its_oxygens_on_Si": 0.47, "share_of_its_oxygens_on_Hf": 0.53}, "Sr": {"effective_coordination_number": 5.47, "oxygen_bond_angstrom": 2.529, "share_of_its_oxygens_on_Si": 0.59, "share_of_its_oxygens_on_Hf": 0.55}}, "Si_O_Si_bridges": 41, "oxygens_on_one_Si": 14, "O_O_bonds": 0}, "structure_from_the_learned_potentials": {"cell_angstrom": [10.5, 10.5, 29.0], "elements": "Si O Si O Si O Si Si O O O Si O Si O O O Si O O O O Si O Si O O O O Si O O O O O O Si Si Si Si Si O O O O O Si O O O O O O O O O Si O O O Si Si O O O Si O Si O O Si Si O O Hf Hf O O Hf O Hf O O O O Hf Hf O Hf O Hf O O Hf O O O O O Hf O Hf O O O O Hf O O O O Hf O O Hf O O Hf Hf O O Hf O Hf Hf O Hf O O O Hf O O O Hf O O O O O O Hf Hf O O O Sr O O O Ga O Sr Ga O Sr Sr Ga O Ga O O", "tags": "010100001111110111111101100110010010111010000111100000100001010011010010121221122121122112221112211121211111221211112211122212121221221222121222111111111111111111", "positions_angstrom": [[3.743, 9.258, 7.452], [4.698, 3.992, 11.05], [0.996, 9.025, 6.61], [2.906, 2.017, 10.459], [5.669, 6.847, 7.618], [3.729, 0.395, 7.665], [1.188, 6.043, 6.291], [9.689, 3.949, 6.059], [8.812, 8.472, 15.033], [0.47, 2.08, 11.21], [5.718, 2.646, 15.555], [8.698, 1.208, 9.536], [1.635, 7.238, 10.209], [1.88, 5.588, 10.335], [6.398, 7.084, 9.043], [8.693, 6.514, 13.363], [4.892, 6.566, 12.192], [8.189, 5.196, 12.503], [0.417, 4.881, 10.126], [6.994, 9.838, 12.417], [4.5, 2.667, 17.819], [2.503, 5.313, 11.839], [3.985, 4.706, 6.412], [9.545, 4.326, 12.22], [4.178, 5.176, 12.1], [5.349, 4.508, 5.486], [6.988, 3.467, 7.32], [8.565, 2.398, 10.696], [2.118, 1.008, 12.775], [10.188, 5.199, 8.725], [9.614, 4.097, 7.687], [8.868, 10.403, 10.457], [8.946, 6.193, 9.009], [3.477, 3.138, 6.65], [2.419, 9.36, 14.438], [4.702, 2.614, 8.732], [1.478, 4.448, 17.208], [9.567, 7.894, 13.722], [3.776, 3.291, 9.905], [4.295, 1.884, 7.348], [9.644, 2.71, 11.911], [2.595, 9.152, 6.302], [4.532, 5.652, 7.662], [8.241, 4.316, 5.354], [0.747, 9.041, 8.221], [2.832, 4.567, 9.435], [1.839, 7.95, 14.997], [8.028, 8.034, 10.698], [0.597, 7.439, 14.025], [8.18, 1.117, 6.316], [0.695, 7.567, 5.944], [9.844, 1.242, 8.325], [0.072, 10.287, 6.122], [0.232, 5.026, 5.473], [1.66, 10.081, 10.506], [2.716, 5.594, 5.887], [6.854, 4.629, 6.168], [5.634, 1.477, 6.535], [7.288, 1.22, 8.726], [6.397, 7.961, 16.374], [9.772, 1.103, 6.674], [8.262, 9.363, 11.553], [5.046, 8.304, 7.115], [3.22, 8.6, 8.845], [7.499, 5.566, 11.091], [7.7, 6.689, 9.928], [6.85, 6.189, 6.678], [1.748, 8.749, 9.509], [0.929, 5.877, 7.902], [10.278, 2.436, 5.875], [1.785, 1.092, 11.216], [7.044, 1.832, 7.23], [4.213, 6.79, 17.839], [3.115, 2.87, 21.633], [5.737, 8.21, 18.241], [1.866, 6.362, 23.22], [5.97, 4.617, 23.644], [9.71, 8.069, 20.05], [3.202, 9.973, 19.368], [0.72, 4.613, 23.646], [1.867, 2.865, 23.22], [4.34, 1.1, 20.038], [8.365, 2.864, 21.634], [7.174, 4.314, 13.429], [3.899, 4.619, 19.896], [9.778, 8.113, 22.116], [7.117, 2.865, 23.22], [2.645, 0.349, 17.368], [9.383, 2.519, 15.682], [0.722, 8.113, 23.64], [4.529, 8.117, 22.115], [5.644, 9.866, 21.83], [1.81, 1.035, 19.638], [3.25, 2.704, 19.468], [1.912, 8.261, 19.201], [0.722, 1.115, 23.643], [8.364, 6.368, 21.633], [9.415, 1.021, 20.02], [9.437, 4.645, 19.951], [0.804, 1.016, 17.865], [3.163, 4.618, 23.592], [3.022, 6.505, 19.468], [0.392, 6.361, 21.83], [1.678, 3.078, 18.113], [1.352, 7.94, 16.488], [9.456, 6.925, 17.83], [4.434, 1.086, 16.451], [5.656, 10.384, 15.215], [0.394, 2.865, 21.829], [3.113, 9.864, 21.632], [6.967, 2.732, 18.88], [9.779, 4.613, 22.117], [7.424, 9.945, 17.901], [1.543, 5.657, 18.317], [8.642, 9.678, 19.472], [8.175, 0.982, 15.458], [8.414, 1.118, 23.591], [1.865, 9.863, 23.217], [7.432, 9.706, 15.95], [9.635, 2.231, 17.702], [5.591, 5.345, 15.894], [9.779, 1.115, 22.116], [5.971, 1.115, 23.645], [7.115, 6.366, 23.219], [6.246, 3.816, 17.402], [3.164, 8.115, 23.59], [8.425, 6.405, 19.455], [3.163, 1.117, 23.585], [4.343, 8.14, 19.973], [8.411, 4.616, 23.588], [4.529, 4.616, 22.116], [6.989, 5.552, 18.323], [8.414, 8.116, 23.592], [8.363, 9.866, 21.634], [8.761, 2.824, 19.453], [5.643, 2.865, 21.831], [3.114, 6.365, 21.633], [5.972, 8.118, 23.642], [7.192, 8.076, 19.619], [0.39, 9.864, 21.83], [10.24, 9.795, 18.103], [4.531, 1.115, 22.114], [7.117, 9.865, 23.221], [5.643, 6.367, 21.828], [7.937, 3.791, 16.292], [9.389, 2.175, 13.424], [8.117, 6.2, 15.997], [0.294, 4.195, 16.089], [0.587, 1.256, 15.695], [4.176, 4.336, 13.516], [5.671, 4.159, 14.509], [4.748, 9.883, 17.969], [1.96, 3.728, 14.1], [0.442, 8.004, 18.063], [3.224, 1.714, 15.068], [6.872, 1.504, 13.478], [4.804, 8.563, 13.474], [1.884, 0.581, 14.554], [3.202, 7.037, 14.805], [3.917, 6.078, 16.184], [2.788, 4.641, 16.245], [9.527, 8.98, 12.537]]}, "structure_after_r2SCAN": {"cell_angstrom": [10.5, 10.5, 29.0], "elements": "Si O Si O Si O Si Si O O O Si O Si O O O Si O O O O Si O Si O O O O Si O O O O O O Si Si Si Si Si O O O O O Si O O O O O O O O O Si O O O Si Si O O O Si O Si O O Si Si O O Hf Hf O O Hf O Hf O O O O Hf Hf O Hf O Hf O O Hf O O O O O Hf O Hf O O O O Hf O O O O Hf O O Hf O O Hf Hf O O Hf O Hf Hf O Hf O O O Hf O O O Hf O O O O O O Hf Hf O O O Sr O O O Ga O Sr Ga O Sr Sr Ga O Ga O O", "tags": "010100001111110111111101100110010010111010000111100000100001010011010010121221122121122112221112211121211111221211112211122212121221221222121222111111111111111111", "positions_angstrom": [[3.743, 9.258, 7.452], [4.74, 3.942, 10.992], [0.996, 9.025, 6.61], [2.973, 1.947, 10.485], [5.669, 6.847, 7.618], [3.729, 0.395, 7.665], [1.188, 6.043, 6.291], [9.689, 3.949, 6.059], [9.089, 8.204, 14.904], [0.505, 2.012, 11.032], [5.891, 2.358, 15.382], [8.699, 1.089, 9.524], [1.669, 7.197, 10.193], [1.91, 5.546, 10.328], [6.398, 7.084, 9.043], [8.778, 6.344, 13.187], [5.025, 6.441, 12.111], [8.235, 5.021, 12.365], [0.43, 4.883, 10.116], [7.207, 9.688, 12.443], [4.751, 2.272, 17.658], [2.574, 5.26, 11.805], [3.985, 4.706, 6.412], [9.591, 4.173, 12.083], [4.241, 5.092, 12.069], [5.349, 4.508, 5.486], [6.988, 3.467, 7.32], [8.544, 2.165, 10.776], [2.022, 0.943, 12.739], [10.188, 5.199, 8.725], [9.614, 4.097, 7.687], [8.908, 10.204, 10.319], [8.946, 6.193, 9.009], [3.477, 3.138, 6.65], [2.565, 9.016, 14.173], [4.702, 2.614, 8.732], [1.724, 4.058, 17.073], [9.759, 7.646, 13.551], [3.777, 3.251, 9.902], [4.295, 1.884, 7.348], [9.724, 2.569, 11.856], [2.595, 9.152, 6.302], [4.532, 5.652, 7.662], [8.241, 4.316, 5.354], [0.747, 9.041, 8.221], [2.814, 4.496, 9.407], [2.022, 7.6, 14.775], [8.011, 7.864, 10.771], [0.768, 7.097, 13.808], [8.18, 1.117, 6.316], [0.695, 7.567, 5.944], [9.844, 1.242, 8.325], [0.072, 10.287, 6.122], [0.232, 5.026, 5.473], [1.674, 10.023, 10.484], [2.716, 5.594, 5.887], [6.854, 4.629, 6.168], [5.634, 1.477, 6.535], [7.288, 1.22, 8.726], [6.636, 7.63, 16.158], [9.772, 1.103, 6.674], [8.412, 9.204, 11.514], [5.046, 8.304, 7.115], [3.22, 8.6, 8.845], [7.492, 5.369, 10.974], [7.671, 6.59, 9.918], [6.85, 6.189, 6.678], [1.747, 8.704, 9.502], [0.929, 5.877, 7.902], [10.278, 2.436, 5.875], [1.804, 1.024, 11.164], [7.044, 1.832, 7.23], [4.432, 6.407, 17.651], [3.402, 2.417, 21.446], [6.001, 7.77, 18.054], [2.153, 5.908, 23.032], [6.256, 4.163, 23.456], [9.991, 7.612, 19.856], [3.47, 9.539, 19.191], [1.006, 4.159, 23.458], [2.154, 2.411, 23.032], [4.618, 0.658, 19.844], [8.651, 2.41, 21.446], [7.274, 4.116, 13.306], [4.172, 4.188, 19.7], [10.065, 7.659, 21.928], [7.403, 2.411, 23.033], [2.888, -0.034, 17.223], [9.62, 2.204, 15.591], [1.009, 7.659, 23.452], [4.816, 7.663, 21.928], [5.93, 9.412, 21.642], [2.074, 0.602, 19.495], [3.515, 2.269, 19.295], [2.185, 7.838, 19.014], [1.008, 0.661, 23.455], [8.65, 5.914, 21.446], [9.699, 0.585, 19.827], [9.693, 4.208, 19.756], [1.029, 0.614, 17.753], [3.449, 4.164, 23.404], [3.293, 6.08, 19.297], [0.679, 5.907, 21.642], [1.934, 2.684, 17.964], [1.559, 7.599, 16.273], [9.7, 6.502, 17.632], [4.652, 0.707, 16.319], [5.915, 10.088, 15.113], [0.681, 2.411, 21.642], [3.4, 9.41, 21.444], [7.206, 2.405, 18.7], [10.066, 4.159, 21.929], [7.69, 9.581, 17.76], [1.78, 5.281, 18.157], [8.927, 9.236, 19.298], [8.416, 0.666, 15.329], [8.7, 0.664, 23.404], [2.152, 9.409, 23.029], [7.687, 9.39, 15.819], [9.884, 1.856, 17.58], [5.79, 5.039, 15.764], [10.066, 0.662, 21.928], [6.258, 0.661, 23.458], [7.402, 5.912, 23.031], [6.459, 3.485, 17.237], [3.45, 7.661, 23.403], [8.687, 5.974, 19.264], [3.45, 0.663, 23.397], [4.629, 7.696, 19.791], [8.697, 4.162, 23.401], [4.816, 4.162, 21.929], [7.184, 5.235, 18.139], [8.701, 7.662, 23.404], [8.65, 9.413, 21.447], [8.985, 2.398, 19.31], [5.929, 2.412, 21.644], [3.4, 5.912, 21.446], [6.258, 7.664, 23.455], [7.478, 7.66, 19.424], [0.677, 9.41, 21.642], [10.509, 9.357, 17.928], [4.818, 0.661, 21.926], [7.404, 9.412, 23.033], [5.929, 5.913, 21.641], [8.151, 3.459, 16.135], [9.627, 2.044, 13.381], [8.33, 5.868, 15.791], [0.533, 3.828, 15.964], [0.812, 0.901, 15.604], [4.26, 4.197, 13.445], [5.781, 3.885, 14.368], [4.989, 9.434, 17.773], [2.132, 3.296, 13.986], [0.71, 7.554, 17.889], [3.481, 1.284, 14.883], [7.078, 1.301, 13.443], [5.053, 8.343, 13.459], [2.061, 0.224, 14.446], [3.397, 6.713, 14.626], [4.087, 5.728, 15.997], [3.02, 4.252, 16.09], [9.739, 8.779, 12.395]]}, "run_times": ["melt and quench of 2 cells with the learned potential PET-MAD, 64 runs (162 atoms): 2,303 to 5,479 s each on 4 vCPUs (AMD EPYC, Intel Xeon).", "r²SCAN relaxation, 128 runs (162 atoms): 106 to 926 s each on 16 vCPUs (AMD EPYC, Intel Xeon).", "HSE06 single point, 4 runs (162 atoms): 407 to 569 s each on 16 vCPUs (AMD EPYC)."]}